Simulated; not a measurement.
{"subject": "2H-MoTe₂ with Re on 3.12% of the Mo sites (4.1×10²⁰ cm⁻³)", "series": ["Dopants on 3.12% of the Mo sites of 2H-MoTe₂ (4.1×10²⁰ cm⁻³)", "Re on Mo in 2H-MoTe₂"], "host": {"name": "2H-MoTe₂", "space_group": "P6_3/mmc", "conventional_vectors_ang": {"a": [3.542, 0.0, 0.0], "b": [-1.771, 3.068, 0.0], "c": [0.0, 0.0, 14.181]}, "about": "Its lattice was relaxed beforehand in our DFT code, with r²SCAN+rVV10. It's the bulk layered crystal, and not a monolayer. Where the cell has several layers, only one holds a dopant.", "conduction_edge_at": "0.58 of the way from Γ to K", "valence_edge_at": "Γ"}, "cell": {"about": "One neutral dopant in a periodic cell with the undoped lattice, so the dopants form an ordered array, all of them substitutional, with no pairs, clusters or compensating defects. It doesn't show whether so much can be dissolved, or how much of it would be active in a real sample. In particular, one neutral dopant can't form a negative DX centre by taking another's electron.", "formula": "Mo31Te64Re", "nearest_dopants_apart_ang": 14.2, "vectors_ang": [[7.084, -12.271, 0.0], [-7.084, -12.271, 0.0], [0.0, 0.0, -14.181]]}, "structure": {"method": "r²SCAN+rVV10 in VASP 6.6.1 (our patched build), on a k-mesh of 3×3×3, through Γ, with our own optimiser. PBEsol first relaxed 6 starts with no symmetry in a cell of 72 atoms: the dopant on its site, with its neighbours moved out or in, with a bond broken in either of two ways, and shaken. r²SCAN+rVV10 then relaxed the lowest few there, each with the symmetry that it nearly had, and the best once more with no symmetry and a bond stretched. The lowest, and up to three others that might be lower at this concentration, were then relaxed in this cell. A form with less symmetry is taken only if it's lower by about 0.03 eV. In r²SCAN+rVV10, a dopant whose valence differs from the replaced atom's began with a moment, and unless one is given lost it, or was lower without it. A hybrid's own relaxation, which wasn't run, might trap a carrier that this leaves free.", "site": "Mo site, beside 6 Te", "point_group": "mm2", "keeps_the_site's_symmetry": false, "dopant's_move_ang": 0.19, "bonds_ang": ["Te 2.655", "Te 2.655", "Te 2.715", "Te 2.715", "Te 2.715", "Te 2.715"], "moment_bohr_magnetons": 1.0, "the_replaced_atom's_bonds_ang": ["Te 2.722", "Te 2.722", "Te 2.722", "Te 2.722", "Te 2.722", "Te 2.722"], "atoms_near_the_dopant_ang": ["Re 0.000 0.000 0.000", "Te 0.000 1.915 1.839", "Te 0.000 1.915 -1.839", "Te -1.713 -1.215 1.720", "Te -1.713 -1.215 -1.720", "Te 1.713 -1.215 1.720", "Te 1.713 -1.215 -1.720", "Mo 1.750 2.883 0.000", "Mo -1.750 2.883 0.000", "Mo 3.549 -0.171 0.000", "Mo -3.549 -0.171 0.000", "Mo -1.779 -3.356 0.000", "Mo 1.779 -3.356 0.000"], "other_forms": [{"energy_over_it_eV": 0.08, "site": "Mo site, beside 6 Te", "point_group": "-6m2", "keeps_the_site's_symmetry": true, "dopant's_move_ang": 0.0, "bonds_ang": ["Te 2.692", "Te 2.692", "Te 2.692", "Te 2.692", "Te 2.692", "Te 2.692"], "moment_bohr_magnetons": 0.67}], "notes": ["Another site or form lies close, and the other methods might prefer it."]}, "lattice_strain": {"method": "r²SCAN+rVV10 in VASP 6.6.1 (our patched build): the doped cell's stress, less the undoped cell's and corrected for the plane waves' cutoff and the forces left on its atoms, over the host's stiffness. This is the strain that would free the cell, to first order, averaged over the dopant's orientations. It includes the free carriers' own effect. The bands below are at the undoped lattice, and the gap's further change is the undoped host's under this strain, in r²SCAN+rVV10.", "known_error": "Against measured lattices, for 17 dopants in Si, Ge, diamond, GaAs, GaSb and two oxides, the median error in the strain over the dopants' density was 0.25 Å³, or 9%, with every sign right, which passed our check. In those oxides, Nb's in SrTiO₃ was 1% too large, and Sn's in In₂O₃ 37% too small. It has no layered host.", "mean_linear_strain_percent": 0.008, "by_axis_percent": {"across c": 0.04, "along c": -0.057}, "linear_strain_over_the_dopants'_density_ang3": 0.19, "gap's_further_change_eV": -0.004}, "bands": {"method": "Each method is a self-consistent run in VASP 6.6.1 (our patched build) on the structure above, with a Gaussian smearing of 0.08 eV and no spin–orbit coupling. Our own script unfolds its orbitals by projecting them on the host's Bloch states. A doped cell's band edge is where most of the weight of the host's edge state has gone, so the dopant's own states may lie in the gap beyond it. Where the dopant splits degenerate states, an edge or valley is the mean of those that fold onto one k-point of the cell. Changes are from the same cell with no dopant, and an edge's own shift is against the mean potential at the cores of the host's atoms beyond the dopant's neighbours. A share on an atom is that of the weight within all the atoms' spheres. Carriers count as free where over half of their orbital (or 35%, if that gives a whole number of them) lies on the host's few states nearest the edge, or nearly all on its nearest dozen, and the edge itself holds some. Two filled orbitals that share one such state evenly count as one. The plane waves reach 330 eV, with the PAW files Mo_sv, Re_pv and Te_GW. The array folds host states near the conduction edge onto each other, and the dopant's self-consistent potential mixes them. The scattering potential is the root-mean-square matrix element between those that first become nearly level, about 0.05 eV from the edge and 0.89 Å⁻¹ apart, times the cell's volume. Where a second band is nearly level at the same wavevector, the mean includes the element with it too, which may be zero by symmetry. In the Born approximation the rate of scattering between them goes as its square. It isn't a mobility, and says nothing of scattering between other states. It's left out where the dopant mixes them strongly with further levels. Levels are from the doped cell's valence edge, and their ranges are over the k-points that were run. The dopant's own are the states with over a quarter of their weight on it, within the energies that were looked at.", "known_error": "Which of a dopant's carriers are bound, and its own levels, weren't checked against measurements, and one dopant in a cell can't be a mixture of charge states. Mo on 6.25% of In₂O₃'s In sites has no free electrons here in HSE06, though measured Mo-doped films have 2 to 5×10²⁰ cm⁻³. In our tests on F in ZnO and Al in Si, a cutoff of 620 eV with finer grids moved the meta-GGAs' change of gap, Fermi level and mass by at most 1%. For Al in 54 atoms of Si, a finer k-mesh moved HSE06's by 3%, 1% and under 1%. The array's shape matters. For 147 dopants in two shapes of cell, scaled to one concentration, r²SCAN's change of gap differed by a median of 0.012 eV (28% of it), and for one in ten by over 0.04 eV, or more than its own size. ", "r²SCAN, a meta-GGA": {"k_mesh": "3×3×3, through Γ", "spin": "It was started with a moment, and the array's moments are all parallel. An edge's level is the two spins' mean.", "outcome": "It gives no free carriers.", "moment_bohr_magnetons": {"cell": 1.0, "in_the_dopant's_sphere": 0.48, "in_its_neighbours'": 0.01}, "undoped_gap_eV": 0.878, "gap_change_eV": 0.0, "conduction_edge": {"shift_eV": -0.013, "weight_kept_percent": 89, "on_the_dopant_percent": 3.4, "minority_spin_over_majority_eV": 0.002}, "valence_edge": {"shift_eV": -0.014, "weight_kept_percent": 96, "on_the_dopant_percent": 2.3, "minority_spin_over_majority_eV": 0.031}, "gap_between_the_cell's_filled_and_empty_bands_at_the_k_points_run_eV": 0.295, "next_valleys": [{"band": "conduction", "at": "K", "from_the_edge_when_undoped_eV": 0.139, "change_eV": -0.005}, {"band": "valence", "at": "K", "from_the_edge_when_undoped_eV": 0.071, "change_eV": -0.007}], "conduction_band_at_the_level_that_one_electron_for_each_dopant_would_reach": {"slope_over_the_undoped_band's": 0.97, "at_each_pair_of_k_points": [0.97, 0.97], "with_only_the_seven_nearest_put_down_to_the_array": 0.97, "with_the_array's_own_slowing": 0.94, "weight_kept_percent": 88, "on_the_dopant_percent": 4.1, "mostly_in_its_shell": "d", "on_the_replaced_atom_when_undoped_percent": 2.3}, "scattering_potential_for_electrons_eV_ang3": 45.0, "impurity_bands_in_the_gap": [{"spin": "majority", "mean_eV": 0.52, "range_eV": [0.47, 0.58], "filled_percent": 100, "on_the_dopant_percent": 25, "on_its_neighbours_percent": 10, "can_hold_electrons": 1}], "energies_looked_at_eV": [-1.2, 2.0], "notes": ["The cell's own gap is narrower than that between these edges, since other states lie between them."]}, "TASK, a meta-GGA made for band gaps": {"k_mesh": "3×3×3, through Γ", "spin": "It was started with a moment, and the array's moments are all parallel. An edge's level is the two spins' mean.", "outcome": "It gives no free carriers.", "moment_bohr_magnetons": {"cell": 1.0, "in_the_dopant's_sphere": 0.6, "in_its_neighbours'": -0.06}, "undoped_gap_eV": 1.085, "gap_change_eV": -0.014, "conduction_edge": {"shift_eV": -0.026, "weight_kept_percent": 78, "on_the_dopant_percent": 4.9, "split_in_the_majority_spin_between": [{"shift_eV": -0.033, "weight_percent": 77}, {"shift_eV": 0.048, "weight_percent": 11}], "minority_spin_over_majority_eV": 0.015}, "valence_edge": {"shift_eV": -0.012, "weight_kept_percent": 93, "on_the_dopant_percent": 2.8, "minority_spin_over_majority_eV": 0.037}, "gap_between_the_cell's_filled_and_empty_bands_at_the_k_points_run_eV": 0.404, "next_valleys": [{"band": "conduction", "at": "K", "from_the_edge_when_undoped_eV": 0.027, "change_eV": 0.011}, {"band": "valence", "at": "K", "from_the_edge_when_undoped_eV": 0.038, "change_eV": -0.005}], "impurity_bands_in_the_gap": [{"spin": "majority", "mean_eV": 0.59, "range_eV": [0.54, 0.65], "filled_percent": 100, "on_the_dopant_percent": 26, "on_its_neighbours_percent": 10, "can_hold_electrons": 1}], "energies_looked_at_eV": [-1.2, 2.2], "notes": ["The cell's own gap is narrower than that between these edges, since other states lie between them."]}, "LAK, a meta-GGA made for gaps and bonding": {"k_mesh": "3×3×3, through Γ", "spin": "It was started with a moment, and the array's moments are all parallel. An edge's level is the two spins' mean.", "outcome": "It gives no free carriers.", "moment_bohr_magnetons": {"cell": 1.0, "in_the_dopant's_sphere": 0.71, "in_its_neighbours'": -0.05}, "undoped_gap_eV": 0.942, "gap_change_eV": -0.003, "conduction_edge": {"shift_eV": -0.012, "weight_kept_percent": 90, "on_the_dopant_percent": 2.7, "minority_spin_over_majority_eV": 0.009}, "valence_edge": {"shift_eV": -0.009, "weight_kept_percent": 87, "on_the_dopant_percent": 3.1, "split_in_the_minority_spin_between": [{"shift_eV": -0.158, "weight_percent": 12}, {"shift_eV": 0.015, "weight_percent": 87}], "minority_spin_over_majority_eV": 0.047}, "gap_between_the_cell's_filled_and_empty_bands_at_the_k_points_run_eV": 0.466, "next_valleys": [{"band": "conduction", "at": "K", "from_the_edge_when_undoped_eV": 0.171, "change_eV": -0.008}, {"band": "valence", "at": "K", "from_the_edge_when_undoped_eV": 0.025, "change_eV": 0.0}], "conduction_band_at_the_level_that_one_electron_for_each_dopant_would_reach": {"slope_over_the_undoped_band's": 0.98, "at_each_pair_of_k_points": [0.98, 0.98], "with_only_the_seven_nearest_put_down_to_the_array": 0.98, "with_the_array's_own_slowing": 0.96, "weight_kept_percent": 91, "on_the_dopant_percent": 3.2, "mostly_in_its_shell": "d", "on_the_replaced_atom_when_undoped_percent": 2.3}, "scattering_potential_for_electrons_eV_ang3": 36.0, "impurity_bands_in_the_gap": [{"spin": "majority", "mean_eV": 0.41, "range_eV": [0.37, 0.47], "filled_percent": 100, "on_the_dopant_percent": 21, "on_its_neighbours_percent": 10, "can_hold_electrons": 1}], "energies_looked_at_eV": [-1.1, 2.1], "notes": ["The cell's own gap is narrower than that between these edges, since other states lie between them."]}, "no_result": {"HSE06": "It wasn't run in this cell."}, "agreement": "The methods agree on the number of free carriers. At the undoped lattice the gap changes by no more than 0.01 eV in r²SCAN and LAK, and narrows in TASK."}, "run_times": ["PBEsol relaxation of a doped cell in VASP, 8 runs (72 atoms): 581 to 2,420 s each on 16 vCPUs (AMD EPYC, Intel Xeon).", "r²SCAN+rVV10 relaxation of a doped cell in VASP, 6 runs (72 to 96 atoms): 1,689 to 6,589 s each on 32 vCPUs (AMD EPYC, Intel Xeon).", "r²SCAN bands of the doped cell in VASP (96 atoms): 4,106 s on 32 vCPUs (AMD EPYC).", "r²SCAN bands of the undoped cell in VASP (96 atoms): 1,049 s on 32 vCPUs (AMD EPYC).", "TASK bands of the doped cell in VASP (96 atoms): 4,489 s on 32 vCPUs (AMD EPYC).", "TASK bands of the undoped cell in VASP (96 atoms): 1,174 s on 32 vCPUs (AMD EPYC).", "LAK bands of the doped cell in VASP (96 atoms): 3,488 s on 32 vCPUs (AMD EPYC).", "LAK bands of the undoped cell in VASP (96 atoms): 1,616 s on 32 vCPUs (AMD EPYC).", "r²SCAN+rVV10 stress of the doped cell in VASP (96 atoms): 7,397 s on 32 vCPUs (Intel Xeon).", "r²SCAN+rVV10 stress of the undoped cell in VASP (96 atoms): 1,440 s on 32 vCPUs (AMD EPYC)."]}